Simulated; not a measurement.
{"title": "The residual resistivity of NiAl (CsCl type) with Si on sites of Al, 11.8 for each 100 of all its sites, which is 24% of its Al sites", "composition, at.%": {"Ni": 50.0, "Al": 38.2, "Si": 11.8}, "the perfect crystal": "NiAl (CsCl type), Pm-3m (221)", "series": ["The residual resistivity of NiAl (CsCl type) with Si on sites of Al", "The residual resistivity of NiAl (CsCl type) with defects, about 12 for each 100 of all the crystal's sites", "The residual resistivity of aluminides with Si on sites of Al, about 12 for each 100 of all the crystal's sites"], "method": "The Kubo–Greenwood formula, summed by our own script on the levels and velocities of plane-wave PAW DFT in VASP 6.6.1, in r²SCAN, PBEsol and LDA, all on structures that PBEsol relaxed at 400 eV on 2×2×2 k-points. Each method has one self-consistent run on each cell, on 8 other inequivalent k-points, at 400 eV, with a Gaussian smearing of 0.1 eV and the PBE PAW datasets Al, Si and Ni. These cells have no spin, since PBEsol, begun with parallel moments, had kept none over 0.15 μB by the end of its relaxation, though its iterations can lose weak ones. A periodic cell conducts perfectly by itself, so each one's conductivity, as a mean over directions, was summed with an added scattering rate η of 0.1 to 0.5 eV (a Lorentzian's half width), and fitted to 1/(ρ + aη) + cη. The result is the cells' mean ρ, and the extrapolation is our own. The atoms are at rest, so it leaves out phonons, as well as grain boundaries, surfaces, spin–orbit coupling and localisation beyond the cell.", "structures found by": "Three supercells of different shapes each had 106 Ni and 106 Al sites. In each, 25 random Al atoms were replaced by Si. Each cell was shaken and relaxed on the learned potential PET-MAD, and PBEsol then relaxed its atoms and its cell. The disorder is frozen in, and wasn't annealed. We didn't calculate whether the crystal would hold so much, or would hold it in this form, so a real film may instead have other defects, clusters or a second phase.", "our tests": "We compared about 680 of our results with about 3 defects for each 100 sites, in PBEsol, with the dilute limit by another method and program, which they needn't match exactly. In hosts with ample carriers, about 530 defects with no spin gave a median of 0.99 times that limit, with four fifths between 0.78 and 1.22 times, and all between 0.3 and 2.5. Another 70 weak scatterers, whose limit is under 5 µΩ·cm, gave 0.8 to 2.3 times, and 34 that were run with spin 0.2 to 1.9. In semimetals and other hosts with few carriers, 46 gave 0.1 to 3.3 times. That leaves out the cases that we call unresolved and ten whose guests lay in another place, and no larger amount was compared. The functionals share these errors, so their spread is no bound on them.", "lab check": "This method narrowly passed its lab check on crystals. r²SCAN (or PBEsol, for three with moments) was off by a factor of 1.32 on average, where our limit for passing is 1.35, against the measured residual resistivities of 21 crystals with 2 to 26% of vacancies or solutes. It gave 0.6 to 1.3 times the measured value, but 3.5 times for one nitride whose perfect crystal is unstable. It put in the right order all ten pairs that differ only in amount, and whose measured values differ by over 20%. None had interstitials or exchanged atoms, and none was of NiAl, TiN, Ru, Mo, Rh or Ir.", "results": {"r²SCAN": {"the residual resistivity, in µΩ·cm": 7.8, "the same from each cell alone, µΩ·cm": [7.1, 8.2, 8.1], "the same from η of 0.2 to 0.6 eV, µΩ·cm": 8.8, "the same for the perfect crystal, which should give zero, µΩ·cm": 0.3, "states at the Fermi level, per eV and atom": 0.32, "the perfect crystal's states there": 0.38}, "PBEsol": {"the residual resistivity, in µΩ·cm": 7.6, "the same from each cell alone, µΩ·cm": [7.0, 7.9, 8.0], "the same from η of 0.2 to 0.6 eV, µΩ·cm": 8.6, "the same for the perfect crystal, which should give zero, µΩ·cm": 0.3, "states at the Fermi level, per eV and atom": 0.33, "the perfect crystal's states there": 0.39}, "LDA": {"the residual resistivity, in µΩ·cm": 7.6, "the same from each cell alone, µΩ·cm": [7.0, 7.9, 8.0], "the same from η of 0.2 to 0.6 eV, µΩ·cm": 8.6, "the same for the perfect crystal, which should give zero, µΩ·cm": 0.3, "states at the Fermi level, per eV and atom": 0.33, "the perfect crystal's states there": 0.39}}, "the methods' range, as % of their mean": 3, "the resistivity over the number of defects for each 100 of all the sites, µΩ·cm": {"r²SCAN": 0.66, "PBEsol": 0.64, "LDA": 0.64}, "each element's rough share of the states at the Fermi level within the atoms' spheres, in r²SCAN, %": {"Ni": 89, "Al": 7, "Si": 4}, "the relaxed cells, in PBEsol": {"density, g/cm³": 6.2, "the perfect crystal's density, g/cm³": 6.1, "swelling over the perfect crystal with as many sites, % by volume (unsure by 0.5 points or more)": -1.5, "the largest principal strain of any cell against the perfect crystal, at equal volumes, % (unsure by up to 2 points)": 0.4, "rms move of the atoms from their sites, Å": 0.08, "shortest and typical distance from an atom of the first element to the nearest of the second, Å": {"Si–Si": [2.85, 2.94], "Si–Al": [2.74, 2.81], "Si–Ni": [2.33, 2.36], "Al–Al": [2.74, 2.8], "Al–Ni": [2.41, 2.45], "Ni–Ni": [2.57, 2.73]}}, "the first cell": {"vectors, Å": [[-0.002, -11.406, 5.667], [2.845, -5.703, -11.335], [14.221, 2.853, 2.832]], "atoms, Å": [["Al", 4.25, -10.01, -7.07], ["Al", 4.26, -15.72, -4.28], ["Al", 4.25, -12.88, -4.28], ["Al", 4.24, -9.94, -1.41], ["Al", 4.27, -9.97, 1.42], ["Al", 4.27, -9.95, 4.27], ["Al", 4.24, -7.07, -4.26], ["Al", 4.26, -7.12, -1.45], ["Al", 4.29, -7.11, 1.44], ["Al", 4.27, -7.11, 4.27], ["Al", 4.29, -4.29, -7.06], ["Al", 4.27, -4.24, 1.47], ["Al", 7.09, -9.97, -7.05], ["Al", 4.26, -12.82, 1.42], ["Al", 4.24, -1.45, 1.46], ["Al", 7.09, -15.7, -4.24], ["Al", 7.1, -12.83, -4.26], ["Al", 7.12, -12.83, -1.47], ["Al", 7.11, -10.03, -4.25], ["Al", 7.07, -10.01, -1.45], ["Al", 7.09, -9.96, 1.37], ["Al", 7.11, -7.14, -7.07], ["Al", 7.08, -7.13, -1.43], ["Al", 7.12, -7.13, 1.42], ["Al", 7.14, -7.11, 4.25], ["Al", 7.14, -4.27, -7.11], ["Al", 7.13, -4.26, -1.43], ["Al", 7.09, -4.29, 1.39], ["Al", 7.1, -1.46, -1.45], ["Al", 9.96, -7.1, -7.0], ["Al", 9.94, -4.3, -9.88], ["Al", 9.96, -12.86, -1.41], ["Al", 9.95, -9.95, -4.24], ["Al", 9.93, -9.95, 1.43], ["Al", 9.95, -10.02, 4.27], ["Al", 9.99, -7.13, -4.23], ["Al", 9.95, -7.09, -1.45], ["Al", 9.93, -7.13, 1.41], ["Al", 9.96, -7.13, 4.27], ["Al", 12.82, -12.84, -4.25], ["Al", 9.94, -4.28, -7.05], ["Al", 9.96, -4.3, -4.26], ["Al", 9.92, -4.24, -1.44], ["Al", 9.95, -4.26, 1.41], ["Al", 10.0, -4.24, 4.22], ["Al", 9.92, -1.42, -1.39], ["Al", 9.93, -1.43, 1.43], ["Al", 12.81, -7.13, -7.07], ["Al", 9.92, 1.39, 1.43], ["Al", 12.82, -12.82, -1.44], ["Al", 12.82, -10.01, -1.4], ["Al", 12.8, -10.0, 1.41], ["Al", 12.79, -10.01, 4.19], ["Al", 12.81, -7.13, -4.21], ["Al", 12.82, -7.14, -1.42], ["Al", 12.8, -7.14, 1.38], ["Al", 12.78, -7.13, 4.25], ["Al", 12.79, -7.13, 7.06], ["Al", 12.81, -4.29, -7.08], ["Al", 12.84, -4.25, -4.25], ["Al", 12.79, -4.24, -1.44], ["Al", 12.82, -4.29, 1.39], ["Al", 12.8, -4.29, 4.21], ["Al", 12.83, -1.41, -4.27], ["Al", 12.77, -1.42, -1.47], ["Al", 15.65, -4.28, -7.06], ["Al", 15.67, -12.86, -1.47], ["Al", 15.64, -9.96, 1.45], ["Al", 1.43, -12.83, 1.45], ["Al", 15.63, -7.16, -1.4], ["Al", 1.43, -9.97, -1.42], ["Al", 1.43, -10.0, 1.42], ["Al", 1.41, -9.99, 4.25], ["Al", 15.65, -4.26, -4.23], ["Al", 1.44, -7.1, -1.41], ["Al", 1.41, -7.08, 1.41], ["Al", 4.28, -12.83, -7.11], ["Al", 1.43, -4.25, -1.4], ["Al", 1.44, -4.24, 1.4], ["Al", 1.44, -1.48, -1.43], ["Al", 4.25, -7.17, -9.96], ["Si", 4.25, -12.86, -1.41], ["Si", 4.23, -10.01, -4.25], ["Si", 4.24, -7.12, -7.04], ["Si", 4.29, -4.27, -4.32], ["Si", 4.31, -4.34, -1.41], ["Si", 4.3, -1.39, -1.44], ["Si", 7.11, -10.0, 4.27], ["Si", 7.09, -7.21, -4.24], ["Si", 9.98, -12.83, -4.26], ["Si", 7.15, -4.25, -4.27], ["Si", 9.97, -9.95, -7.05], ["Si", 7.04, -12.76, 1.4], ["Si", 7.08, -1.44, 1.44], ["Si", 9.93, -9.99, -1.42], ["Si", 9.98, -1.41, -4.27], ["Si", 12.77, -9.96, -4.23], ["Si", 15.71, -10.02, -4.33], ["Si", 12.81, -1.5, 1.33], ["Si", 12.8, -1.41, 4.26], ["Si", 12.78, 1.45, 1.41], ["Si", 15.66, -10.0, -1.38], ["Si", 15.64, -7.09, -4.17], ["Si", 15.67, -4.28, -1.41], ["Si", 15.67, -1.43, -4.31], ["Si", 1.4, -4.17, -4.15], ["Ni", 16.93, -8.47, -5.64], ["Ni", 14.18, 2.77, 2.77], ["Ni", 2.76, -14.18, -5.69], ["Ni", 2.83, -14.24, -2.79], ["Ni", 2.76, -11.45, -5.68], ["Ni", 2.87, -11.45, -2.85], ["Ni", 2.89, -11.45, -0.04], ["Ni", 2.89, -11.44, 2.87], ["Ni", 2.8, -8.6, -8.43], ["Ni", 2.85, -8.56, -5.64], ["Ni", 2.85, -8.55, -2.93], ["Ni", 2.84, -8.52, 0.02], ["Ni", 2.84, -8.54, 2.83], ["Ni", 2.87, -5.73, -8.42], ["Ni", 2.75, -5.59, -5.59], ["Ni", 2.84, -5.58, -2.93], ["Ni", 2.9, -5.65, -0.02], ["Ni", 2.85, -5.68, 2.84], ["Ni", 2.81, -2.94, -5.65], ["Ni", 3.02, -2.94, -2.81], ["Ni", 3.01, -2.85, -0.12], ["Ni", 2.89, -0.06, -0.05], ["Ni", 5.68, -14.27, -5.67], ["Ni", 5.63, -14.23, -2.79], ["Ni", 5.61, -11.37, -5.61], ["Ni", 5.56, -11.42, -2.84], ["Ni", 5.65, -11.48, -0.05], ["Ni", 5.72, -11.39, 2.88], ["Ni", 5.59, -8.51, -8.41], ["Ni", 5.61, -8.54, -5.62], ["Ni", 5.65, -8.57, -2.93], ["Ni", 5.68, -8.53, -0.02], ["Ni", 5.75, -8.6, 2.89], ["Ni", 5.76, -8.54, 5.67], ["Ni", 5.62, -5.77, -8.44], ["Ni", 5.76, -5.68, -5.58], ["Ni", 5.7, -5.6, -2.94], ["Ni", 5.66, -5.67, -0.04], ["Ni", 5.74, -5.63, 2.91], ["Ni", 5.73, -2.84, -5.61], ["Ni", 5.67, -2.92, -2.9], ["Ni", 5.65, -2.83, -0.05], ["Ni", 5.77, -2.84, 2.88], ["Ni", 5.71, -0.05, -0.02], ["Ni", 8.57, -14.21, -2.89], ["Ni", 8.63, -11.39, -5.66], ["Ni", 8.63, -11.42, -2.85], ["Ni", 8.55, -11.45, 0.02], ["Ni", 8.48, -11.44, 2.77], ["Ni", 8.53, -8.56, -5.64], ["Ni", 8.51, -8.57, -2.84], ["Ni", 8.55, -8.59, -0.09], ["Ni", 8.48, -8.62, 2.9], ["Ni", 8.46, -8.57, 5.68], ["Ni", 8.56, -5.76, -8.52], ["Ni", 8.43, -5.73, -5.56], ["Ni", 8.43, -5.73, -2.92], ["Ni", 8.52, -5.69, -0.03], ["Ni", 8.5, -5.63, 2.88], ["Ni", 8.48, -2.77, -5.57], ["Ni", 8.48, -2.76, -2.99], ["Ni", 8.45, -2.8, 0.06], ["Ni", 8.45, -2.84, 2.86], ["Ni", 8.42, -0.03, 0.02], ["Ni", 11.35, -14.21, -2.87], ["Ni", 11.37, -11.34, -5.64], ["Ni", 11.34, -11.38, -2.85], ["Ni", 11.29, -11.4, -0.01], ["Ni", 11.3, -11.45, 2.77], ["Ni", 11.41, -8.62, -5.66], ["Ni", 11.38, -8.63, -2.81], ["Ni", 11.32, -8.6, -0.07], ["Ni", 11.36, -8.56, 2.83], ["Ni", 11.39, -8.63, 5.7], ["Ni", 11.32, -5.76, -8.5], ["Ni", 11.42, -5.69, -5.65], ["Ni", 11.41, -5.68, -2.83], ["Ni", 11.37, -5.69, -0.03], ["Ni", 11.37, -5.71, 2.81], ["Ni", 11.35, -5.59, 5.75], ["Ni", 11.36, -2.82, -5.63], ["Ni", 11.31, -2.8, -2.88], ["Ni", 11.39, -2.81, 0.01], ["Ni", 11.48, -2.76, 2.8], ["Ni", 11.46, -0.01, 0.08], ["Ni", 11.48, -0.06, 2.78], ["Ni", 14.25, -14.33, -2.87], ["Ni", 14.29, -11.27, -2.89], ["Ni", 14.34, -11.42, -0.01], ["Ni", 14.33, -11.5, 2.83], ["Ni", 14.3, -8.55, -5.57], ["Ni", 14.34, -8.67, -2.91], ["Ni", 14.27, -8.62, -0.03], ["Ni", 14.22, -8.55, 2.84], ["Ni", 14.18, -8.61, 5.69], ["Ni", 14.32, -5.8, -5.63], ["Ni", 14.3, -5.67, -2.81], ["Ni", 14.28, -5.64, -0.06], ["Ni", 14.23, -5.71, 2.83], ["Ni", 14.21, -5.69, 5.67], ["Ni", 14.29, -2.79, -5.65], ["Ni", 14.37, -2.77, -2.78], ["Ni", 14.29, -2.82, -0.08], ["Ni", 14.15, -2.74, 2.83], ["Ni", 14.12, -0.01, 0.06], ["Ni", 14.07, -0.04, 2.75]]}, "run_times": ["relaxations with the learned potential PET-MAD, and not DFT, 4 runs (212 atoms): 24 to 32 s each on 4 vCPUs (AMD EPYC).", "PBEsol test for moments, in VASP, 4 runs (212 atoms): 1,046 to 1,866 s each on 32 vCPUs (AMD EPYC, Intel Xeon).", "PBEsol relaxation, in VASP, 4 runs (212 atoms): 535 to 3,473 s each on 32 vCPUs (AMD EPYC, Intel Xeon).", "r²SCAN single point with optical matrix elements, in VASP, 6 runs (212 atoms): 2,816 to 4,125 s each on 32 vCPUs (AMD EPYC, Intel Xeon).", "PBEsol single point with optical matrix elements, in VASP, 6 runs (212 atoms): 1,640 to 2,272 s each on 32 vCPUs (AMD EPYC, Intel Xeon).", "LDA single point with optical matrix elements, in VASP, 6 runs (212 atoms): 1,559 to 3,003 s each on 32 vCPUs (AMD EPYC, Intel Xeon)."]}